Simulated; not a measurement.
{"formula": "Ca3Au2Ga", "space_group": "P4/mmm", "property": "relaxed structure and formation energy", "method": {"name": "r²SCAN", "program": "dft", "known_error": "On alloys and other crystals with few anions or none in our tests, it missed measured formation enthalpies by 0.05 eV per atom and volumes by 1.5% on average. Its competing phases and elements may have used any of our builds. Put on one zero, their energies agreed within 0.13 meV per atom in nine of ten, but about one magnetic run in fifty ended in another state."}, "notes": ["A learned potential took the relaxation's first steps, and DFT finished it. No distortion of lower symmetry was looked for, except any that an order of spins or orbitals brings, so the crystal may be unstable against one.", "The values with spin–orbit coupling rest on a further run, with no atom moved. All the others leave it out.", "The hull is built from a list of measured and predicted phases of these elements, in the same method. Most of those were relaxed by a learned potential and then loosely by DFT, which in a few left the potential's cell as it was.", "In our tests the cohesive energies of 22 transition metals missed by 0.4 eV per atom on average, and a compound carries its elements' errors in proportion.", "The states at the Fermi level are averaged over about 0.1 eV.", "A label such as Ca1 counts that element's sites, in the structure's order.", "The formation energy is relative to fcc Ca, fcc Au and α-Ga.", "Our list of phases has no other structure of this formula, so none was compared."], "values": {"formation_energy_eV_per_atom": -0.696, "energy_above_hull_meV_per_atom": 51, "cohesive_energy_eV_per_atom": 3.35, "band_gap_eV": 0.0, "states_at_fermi_level_per_eV_per_atom": 0.59, "unenhanced_sommerfeld_coefficient_mJ_per_K2_per_mol_of_atoms": 1.39, "density_g_per_cm3": 6.79, "volume_Å3_per_atom": 23.79, "magnetic_order": "none", "formation_energy_with_spin_orbit_eV_per_atom": -0.698, "band_gap_with_spin_orbit_eV": 0.0, "states_at_fermi_level_with_spin_orbit_per_eV_per_atom": 0.62, "dimensions_of_bonding": 3, "is_polar": false, "nearest_neighbours_Å": {"Ca–Au": 3.11, "Ca–Ga": 3.18}, "neighbours": {"Ca1": "8 Au at 3.14 Å and 6 Ca (4 at 3.57 and 2 at 3.68 Å)", "Ca2": "4 Au at 3.11 Å, 4 Ga at 3.18 Å and 5 Ca (4 at 3.57 and 1 at 3.68 Å)", "Au": "8 Ca (4 at 3.11 and 4 at 3.14 Å) and 4 Au at 3.57 Å", "Ga": "8 Ca at 3.18 Å"}, "shortest_distances_of_other_pairs_Å": {"Ga–Ga": 3.57, "Au–Ga": 3.75}, "lowest_mixture_of_other_formulas": [{"formula": "Ca5Au4", "space_group": "P2_1/c", "share_of_atoms": 0.6, "formation_energy_eV_per_atom": -0.795, "structure_is_from": "the Materials Project"}, {"formula": "Ca3Ga5", "space_group": "Cmcm", "share_of_atoms": 0.267, "formation_energy_eV_per_atom": -0.588, "structure_is_from": "the Materials Project"}, {"formula": "CaAu", "space_group": "P2_1/m", "share_of_atoms": 0.133, "formation_energy_eV_per_atom": -0.853, "structure_is_by_analogy": true}], "energy_above_that_mixture_meV_per_atom": 51}, "structure": {"cell": {"a": 3.567, "c": 11.219}, "sites": [["Ca", "1a", 0, 0, 0], ["Ca", "2g", 0, 0, 0.3277], ["Au", "2h", 0.5, 0.5, 0.1661], ["Ga", "1d", 0.5, 0.5, 0.5]], "relaxed_in": "r²SCAN", "before_relaxation": {"source": "a calculated one from the Alexandria database", "space_group": "P4/mmm", "cell": {"a": 3.639, "c": 11.079}, "sites": [["Ca", "1a", 0, 0, 0], ["Ca", "2g", 0, 0, 0.3299], ["Au", "2h", 0.5, 0.5, 0.1671], ["Ga", "1d", 0.5, 0.5, 0.5]]}}, "notes_on_the_results": {"notes": ["No lower state came from starting with parallel spins."]}, "run_times": {"relaxation_and_ground_state": ["The learned potential PET-MAD, first guess at the structure, which DFT may not use (6 atoms): 16 s on 4 vCPUs (AMD EPYC).", "r²SCAN single point, 5 runs (6 atoms): from 7 s (256 k-points, light settings) to 15 s (256 k-points, spin-polarised, light settings) on 4 vCPUs (AMD EPYC), summing to 56 s.", "r²SCAN relaxation (6 atoms, 256 k-points, 4 steps): 13 s on 4 vCPUs (AMD EPYC).", "r²SCAN relaxation (6 atoms, 588 k-points, 5 steps): 10 s on 16 vCPUs (AMD EPYC).", "r²SCAN single point with band energies (6 atoms, 324 k-points, bands at 156 k-points): 14 s on 4 vCPUs (AMD EPYC).", "r²SCAN single point with density of states (6 atoms, 128 k-points, 1,024-point k-mesh for the density of states): 18 s on 4 vCPUs (AMD EPYC).", "r²SCAN+SOC single point with density of states (6 atoms, 128 k-points, 1,024-point k-mesh for the density of states): 17 s on 16 vCPUs (AMD EPYC).", "Together these used 15 vCPU-minutes."]}}